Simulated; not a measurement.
{"formula": "YMgPt2", "space_group": "P4/mmm", "property": "Bader charges", "method": {"name": "r²SCAN, with Bader's analysis of the density", "program": "our DFT code", "known_error": "In our tests on over 100 crystals, our DFT code's and VASP's mean charges of an element differed by 0.01 e in the median, and by about 0.3 e at most, in perchlorates, where our DFT code's match a calculation with all the electrons."}, "notes": ["A Bader charge is not an oxidation state: in a salt it's usually smaller, and in an alloy it also counts how the atoms share the space.", "Our own script averages the atoms' charges, and gives any maximum of the density on a bond between two like atoms of a non-metal or metalloid to those atoms.", "Electrons between the atoms, as in an electride, count as an atom's unless the density has a maximum there.", "The values leave out spin–orbit coupling."], "values": {"mean_charges_e": {"Y": 1.75, "Mg": 1.62, "Pt": -1.68}, "mean_basin_volumes_Å3": {"Y": 13.3, "Mg": 5.8, "Pt": 27.7}}, "structure": {"cell": {"a": 4.663, "c": 3.431}, "sites": [["Y", "1a", 0, 0, 0], ["Mg", "1c", 0.5, 0.5, 0], ["Pt", "2e", 0, 0.5, 0.5]], "relaxed_in": "r²SCAN", "starting_structure": "a calculated one from the Alexandria database"}, "ground_state": {"method": "r²SCAN", "program": "our DFT code", "energy_above_hull_meV_per_atom": 100, "magnetic_order": "none"}, "notes_on_the_results": {"notes": ["The remaining notes are on the crystal's structure and ground state.", "Another structure of this formula, one built by analogy with a form of TmMgPt₂, in space group Fm-3m, lies 28 meV per atom below the crystal."]}, "run_times": {"this_property": ["Our DFT code, r²SCAN single point with Bader charges (4 atoms, 2,816 k-points): 22 s on 4 vCPUs (Intel Xeon)."]}}